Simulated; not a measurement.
{"formula": "Y2CoPt4Ga3", "space_group": "P-4m2", "property": "orbital make-up of the electronic states", "method": {"name": "r²SCAN, with Löwdin's projections of the states", "program": "our DFT code", "known_error": "In our tests on 61 crystals, our DFT code and VASP agreed within 0.05 eV on a centre and 1 point on a share nine times in ten, but another choice of orbitals often changes a share by 10 to 60% of itself, and typically moves a centre by 0.1 eV, or by 0.3 for an early metal's d and 0.7 for a metal's p."}, "notes": ["Our DFT code projects the states on free atoms' orbitals, made orthogonal by Löwdin's method, and our own script averages over energy, so counts and shares are approximate.", "A shell's centre is the mean energy of the middle 80% of its filled states, over all its element's atoms, and its marks are the means around their 10% and 90% points. Its count includes its share of the bonds, so a formally empty shell has one too.", "Energies are from the Fermi level, and states are counted down to −12 eV, or −17 for Y 4d, Ga 4s and Ga 4p. A shell may have gaps between its marks, so its centre is a mean and needn't be a level. Weight in a distant band can pull a mark far out, and the centre too.", "Densities of states are of both spins, and are converged to about 5%, except beside narrow peaks and in dips. Those at the Fermi level are averaged over about 0.1 eV, so beside a steep edge they take in its tail.", "The rest of the states lies in shells that aren't named, such as most elements' outer s, or in no orbital, as between the atoms. Most metals' empty p shells aren't projected on, so their neighbours' counts and shares take in part of that weight.", "The d shell of Y is wide enough to take in part of the neighbours' states, so its weight in the filled states and at the Fermi level can be too high.", "These states are calculated without spin–orbit coupling, which would split Pt 5d.", "The remaining notes are on the crystal's structure and ground state.", "r²SCAN puts the magnetic metals Cr, Fe and Co too low in energy beside many of their compounds, so one that has been made can seem unstable, most of all where that element is among its competing phases.", "r²SCAN can give a metal moments that are too large, or that the real one lacks, and can choose the wrong order."], "caution": "The crystal's structure or ground state is in some doubt; see the notes after the results.", "values": {"filled_shells": {"Y 4d": {"electrons_per_atom": 1.9, "centre_eV": -2.83, "lower_mark_eV": -6.9, "upper_mark_eV": -0.3}, "Co 3d": {"electrons_per_atom": 7.6, "centre_eV": -2.69, "lower_mark_eV": -4.7, "upper_mark_eV": -0.8}, "Pt 5d": {"electrons_per_atom": 9.0, "centre_eV": -3.88, "lower_mark_eV": -5.5, "upper_mark_eV": -2.1}, "Ga 4s": {"electrons_per_atom": 1.2, "centre_eV": -7.26, "lower_mark_eV": -9.3, "upper_mark_eV": -1.8}, "Ga 4p": {"electrons_per_atom": 2.4, "centre_eV": -3.64, "lower_mark_eV": -6.4, "upper_mark_eV": -0.6}}, "states_at_the_fermi_level_per_eV_per_atom": 0.46, "mean_states_per_eV_per_atom_in_ranges_from_the_fermi_level": {"−1.5 to 0 eV": 0.51, "−0.3 to 0 eV": 0.52, "0 to 0.3 eV": 0.47, "0 to 1.5 eV": 0.59}, "shares_at_the_fermi_level_percent": {"Y 4d": 25, "Ga 4p": 25, "Pt 5d": 18, "Co 3d": 18, "Ga 4s": 2, "the rest": 11}, "states_at_the_fermi_level_per_eV_per_atom_of_its_element": {"Y 4d": 0.57, "Co 3d": 0.84, "Pt 5d": 0.21, "Ga 4s": 0.037, "Ga 4p": 0.38}}, "structure": {"cell": {"a": 4.077, "c": 10.806}, "sites": [["Y", "2g", 0, 0.5, 0.2446], ["Co", "1a", 0, 0, 0], ["Pt", "1c", 0.5, 0.5, 0.5], ["Pt", "1d", 0, 0, 0.5], ["Pt", "2g", 0, 0.5, 0.8619], ["Ga", "1b", 0.5, 0.5, 0], ["Ga", "2g", 0, 0.5, 0.6358]], "relaxed_in": "r²SCAN", "starting_structure": "a calculated one from the Alexandria database"}, "ground_state": {"method": "r²SCAN", "program": "our DFT code", "energy_above_hull_meV_per_atom": 72, "magnetic_order": "antiferromagnetic", "kind_of_order_is_decided_in_this_method": false}, "notes_on_the_results": {"notes": ["Within 1.5 eV of the Fermi level the density of states, per eV and atom and averaged over about 0.1 eV, is highest (0.74) at −1.10 eV. Within 1.5 eV of the Fermi level it is lowest (0.39) at −0.85 eV.", "The remaining notes are on the crystal's structure and ground state.", "The magnetic order is undecided, since the lowest states are too close to rank with confidence."]}, "run_times": {"this_property": ["Our DFT code, r²SCAN single point with density of states (20 atoms, 243 k-points, 768-point k-mesh for the density of states, spin-polarised): 6.6 min on 16 vCPUs (Intel Xeon)."]}}